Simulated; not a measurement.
{"material": "amorphous SiO₂/largely crystalline HfO₂ with an oxide layer of 75% Na and 25% Tb", "family": "dipole layers between amorphous silica and largely crystalline hafnia", "design": {"dopant": "Na", "codopant": "Tb", "share": 25}, "added_cations_1e14_per_cm2": {"Na": 5.44, "Tb": 1.81}, "method": "Learned potentials made this structure. NEP89 quenched the two films, and PET-MAD relaxed them, and then, with every mass set to 25 u, melted the middle of the stack at 5000 K, held it at 3200 K for 4.5 ps, cooled it to 1400 K in 9 ps and then to 100 K, and relaxed it. r²SCAN in our DFT code at 500 eV (PAW, Γ point, dipole correction) then relaxed it for up to 12 steps, towards 0.12 eV/Å. Atoms tagged 0 stayed where the potentials put them, and those tagged 2 moved as one body. The undoped stacks' and crystalline oxides' values were calculated beforehand in our DFT code, with the same PAW files. A threshold shift is the vacuum step of a blank, which is the same stack with a layer of HfO₂, less this stack's. The learned potential is poor for open 4f shells, so it melted Y in place of Tb, and only the DFT relaxation tells the two apart. There Tb is trivalent, with its 4f electrons held in the core, so their levels are left out of the gap.", "check_against_measurements": "This method missed its check: for six elements, differences between mean shifts were 0.32 V off, where 0.25 was allowed and predicting no change gives 0.44. That supports a large change's direction, and not its size. The other quantities are unchecked. No measured shift was compared for Na. No measured shift was compared for Tb.", "limits": "There is no silicon channel, gate metal or fixed charge, and the layer was put at the interface by hand. The potentials have no explicit long-range electrostatics. PET-MAD's energies favour large dipoles more than r²SCAN's do, so it probably exaggerates differences between layers. The slab's free faces can set its gap. The melt's height is fixed by an assumed volume for each oxide, which the added thickness mostly repeats.", "note": "This is one small glass. Its step scatters from glass to glass by 0.6 to 1.2 V, depending on the layer, so only the mean of many is a prediction. A state's shares are as our DFT code divides it among the atoms, and another division would give other shares.", "caution": "Some of these results are doubtful; see the notes after them.", "zero_of_the_shifts": "The blank only adds HfO₂ to HfO₂, which should shift nothing, yet its vacuum step lies 0.26 ± 0.05 V from that of the stack with no layer, for an unknown cause. So the zero of these shifts is unsure by about that much, and those from the blank were mostly more negative than the measured ones.", "threshold_shift_of_all_cells_V": {"mean": -1.317, "standard_error": 0.083, "cells": 126, "mean_from_the_stack_with_no_layer": -1.059}, "r2SCAN": {"vacuum_step_hafnia_less_silica_eV": 1.123, "slab_gap_eV": 3.154, "highest_filled_state_shares": {"O": 0.95, "Si": 0.0, "Hf": 0.05, "Tb": 0.0, "Na": 0.0}, "lowest_empty_state_shares": {"O": 0.71, "Si": 0.22, "Hf": 0.01, "Tb": 0.01, "Na": 0.05}, "threshold_shift_V": -2.419, "largest_force_left_eV_per_angstrom": 0.117, "dopants": {"Na": {"effective_coordination_number": 4.4, "oxygen_bond_angstrom": 2.347, "share_of_its_oxygens_on_Si": 0.64, "share_of_its_oxygens_on_Hf": 0.6}, "Tb": {"effective_coordination_number": 5.34, "oxygen_bond_angstrom": 2.289, "share_of_its_oxygens_on_Si": 0.7, "share_of_its_oxygens_on_Hf": 0.5}}, "Si_O_Si_bridges": 37, "oxygens_on_one_Si": 22, "O_O_bonds": 0}, "structure_from_the_learned_potentials": {"cell_angstrom": [10.5, 10.5, 28.0], "elements": "O O Si O O O O Si O O O Si O O O Si O Si Si O O O O O O O Si O Si Si O O O Si O O Si O Si O Si O O O O Si O O Si O Si O O O O Si O O Si O O Si Si O O Si Si O Si Si O O O O Hf O O O O O O O O O Hf Hf O Hf Hf O O Hf O Hf O O O Hf O Hf Hf O O O O O O Hf Hf O O O Hf Hf O O Hf O Hf O O Hf O O O Hf O O O O Hf Hf O Hf O O O Hf O O O O Hf Hf Tb O Na Na Tb Na Na O O O O O Na Na", "tags": "10001001100001100100101100100110101011111001100111110011100001001111001122121112221222121112211211212121222122111212121122221221111222112111212111111111111111", "positions_angstrom": [[6.423, 9.234, 9.726], [10.329, 9.98, 5.266], [3.38, 1.358, 5.969], [6.757, 5.049, 8.163], [0.701, 9.003, 9.681], [6.169, 8.656, 5.466], [4.841, 9.188, 7.648], [3.941, 7.445, 10.533], [1.596, 1.396, 12.445], [3.032, 5.545, 5.041], [8.821, 7.913, 5.342], [7.364, 7.682, 6.009], [7.902, 3.769, 6.194], [8.016, 7.134, 9.968], [2.797, 2.211, 10.08], [0.332, 0.782, 6.084], [10.494, 8.426, 7.374], [4.015, 2.13, 9.019], [10.331, 9.633, 8.464], [9.469, 2.91, 8.19], [6.382, 4.983, 10.631], [4.723, 3.605, 8.79], [4.43, 6.237, 9.386], [4.997, 0.88, 9.455], [10.488, 4.592, 6.486], [1.016, 7.548, 5.075], [10.034, 3.711, 9.515], [3.54, 8.05, 5.703], [9.413, 3.357, 6.63], [3.317, 8.34, 13.966], [1.449, 1.197, 15.306], [0.295, 0.471, 7.688], [8.941, 4.671, 10.229], [10.304, 8.426, 5.744], [2.728, 6.83, 13.786], [1.853, 0.997, 5.649], [0.903, 8.1, 11.07], [4.844, 8.688, 14.407], [1.723, 2.552, 11.275], [6.012, 5.59, 14.581], [1.763, 0.74, 16.856], [9.912, 2.078, 5.762], [6.963, 6.157, 5.706], [7.187, 10.471, 14.703], [0.732, 4.723, 8.942], [3.625, 4.202, 5.807], [1.872, 6.428, 7.206], [3.743, 4.361, 14.669], [7.657, 8.444, 9.082], [3.864, 8.962, 9.91], [5.494, 4.993, 9.252], [0.427, 9.087, 12.252], [3.558, 1.579, 7.576], [3.666, 2.724, 5.118], [9.011, 1.609, 15.71], [4.996, 9.777, 9.149], [0.247, 2.725, 10.561], [4.324, 0.111, 5.502], [2.386, 6.914, 5.723], [5.187, 4.408, 6.175], [7.48, 7.823, 7.609], [7.837, 5.742, 10.852], [4.714, 9.126, 6.047], [2.556, 3.998, 7.031], [2.352, 7.298, 10.911], [8.62, 0.037, 15.528], [5.031, 4.751, 15.542], [2.207, 3.88, 12.073], [6.7, 4.818, 6.552], [1.29, 4.928, 7.442], [4.458, 1.34, 14.363], [8.802, 9.6, 8.988], [6.447, 5.666, 22.895], [1.197, 8.42, 21.134], [1.252, 10.178, 13.67], [1.188, 5.692, 20.943], [9.953, 4.458, 19.374], [4.923, 2.176, 18.734], [1.401, 1.888, 17.92], [4.701, 8.422, 21.122], [4.699, 0.447, 20.937], [6.447, 0.416, 22.89], [0.668, 4.362, 17.026], [2.944, 5.667, 22.888], [9.95, 9.54, 21.432], [8.195, 1.703, 22.527], [2.892, 9.42, 12.83], [8.196, 6.952, 22.524], [9.926, 8.01, 16.289], [3.395, 0.355, 16.903], [1.174, 7.388, 17.011], [4.697, 1.705, 22.521], [4.696, 3.17, 21.132], [4.789, 0.219, 18.722], [10.001, 6.674, 14.703], [9.947, 8.105, 22.959], [0.027, 6.757, 11.285], [6.954, 8.434, 17.644], [6.445, 8.107, 22.946], [4.559, 5.799, 18.815], [4.696, 6.957, 22.516], [5.016, 8.944, 17.12], [6.444, 2.857, 22.956], [0.731, 3.924, 14.383], [1.193, 3.168, 21.131], [9.944, 5.663, 22.895], [8.203, 8.417, 21.134], [8.2, 5.438, 18.74], [9.942, 4.287, 21.424], [9.943, 2.855, 22.952], [8.459, 4.219, 14.583], [8.29, 3.96, 17.343], [6.494, 2.73, 17.72], [2.943, 4.288, 21.424], [9.033, 7.175, 18.053], [2.95, 8.106, 22.945], [2.728, 8.682, 17.418], [9.95, 0.414, 22.903], [9.833, 3.468, 15.76], [2.968, 4.405, 19.248], [2.944, 2.856, 22.951], [2.95, 9.539, 21.42], [8.202, 0.441, 20.946], [4.698, 5.692, 20.939], [6.45, 4.306, 19.215], [1.195, 1.703, 22.523], [2.951, 0.415, 22.888], [4.476, 5.5, 16.848], [6.448, 6.735, 18.557], [6.435, 9.596, 19.264], [5.206, 10.444, 15.457], [6.447, 4.288, 21.426], [8.193, 3.163, 21.132], [1.194, 6.954, 22.523], [9.885, 9.704, 14.814], [1.007, 9.878, 17.291], [8.194, 5.691, 20.942], [1.208, 3.642, 18.725], [3.24, 7.164, 18.652], [3.098, 9.699, 19.214], [1.192, 0.445, 20.942], [2.344, 8.998, 15.165], [6.453, 9.54, 21.421], [7.967, 6.097, 14.391], [2.655, 2.66, 14.099], [6.243, 0.8, 17.079], [10.164, 6.722, 9.036], [6.225, 8.849, 12.611], [0.964, 5.729, 13.065], [2.209, 5.663, 15.982], [0.821, 6.95, 19.177], [7.735, 7.491, 15.836], [5.797, 3.407, 16.047], [8.554, 9.66, 16.928], [7.948, 6.154, 12.387], [4.923, 7.332, 11.743], [4.499, 5.511, 12.819], [6.912, 2.41, 14.304]]}, "structure_after_r2SCAN": {"cell_angstrom": [10.5, 10.5, 28.0], "elements": "O O Si O O O O Si O O O Si O O O Si O Si Si O O O O O O O Si O Si Si O O O Si O O Si O Si O Si O O O O Si O O Si O Si O O O O Si O O Si O O Si Si O O Si Si O Si Si O O O O Hf O O O O O O O O O Hf Hf O Hf Hf O O Hf O Hf O O O Hf O Hf Hf O O O O O O Hf Hf O O O Hf Hf O O Hf O Hf O O Hf O O O Hf O O O O Hf Hf O Hf O O O Hf O O O O Hf Hf Tb O Na Na Tb Na Na O O O O O Na Na", "tags": "10001001100001100100101100100110101011111001100111110011100001001111001122121112221222121112211211212121222122111212121122221221111222112111212111111111111111", "positions_angstrom": [[6.437, 9.234, 9.708], [10.329, 9.98, 5.266], [3.38, 1.358, 5.969], [6.757, 5.049, 8.163], [0.718, 8.983, 9.66], [6.169, 8.656, 5.466], [4.841, 9.188, 7.648], [4.021, 7.456, 10.518], [1.785, 1.398, 12.398], [3.032, 5.545, 5.041], [8.821, 7.913, 5.342], [7.364, 7.682, 6.009], [7.902, 3.769, 6.194], [8.058, 7.138, 9.942], [2.782, 2.132, 9.99], [0.332, 0.782, 6.084], [10.494, 8.426, 7.374], [4.041, 2.119, 9.005], [10.331, 9.633, 8.464], [9.469, 2.91, 8.19], [6.423, 4.986, 10.632], [4.723, 3.605, 8.79], [4.462, 6.237, 9.362], [5.043, 0.883, 9.421], [10.488, 4.592, 6.486], [1.016, 7.548, 5.075], [10.06, 3.7, 9.526], [3.54, 8.05, 5.703], [9.413, 3.357, 6.63], [3.765, 8.344, 13.817], [1.97, 1.182, 15.224], [0.295, 0.471, 7.688], [8.967, 4.67, 10.221], [10.304, 8.426, 5.744], [3.249, 6.799, 13.696], [1.853, 0.997, 5.649], [1.0, 8.093, 11.06], [5.298, 8.709, 14.221], [1.807, 2.544, 11.236], [6.611, 5.54, 14.655], [2.316, 0.658, 16.754], [9.912, 2.078, 5.762], [6.963, 6.157, 5.706], [7.723, 10.425, 14.603], [0.743, 4.716, 8.938], [3.625, 4.202, 5.807], [1.872, 6.428, 7.206], [4.386, 4.26, 14.455], [7.668, 8.445, 9.075], [3.852, 8.955, 9.869], [5.51, 4.988, 9.264], [0.69, 9.116, 12.238], [3.558, 1.579, 7.576], [3.666, 2.724, 5.118], [9.507, 1.588, 15.62], [5.005, 9.775, 9.153], [0.288, 2.729, 10.578], [4.324, 0.111, 5.502], [2.386, 6.914, 5.723], [5.187, 4.408, 6.175], [7.48, 7.823, 7.609], [7.883, 5.758, 10.845], [4.714, 9.126, 6.047], [2.556, 3.998, 7.031], [2.448, 7.249, 10.936], [9.125, 0.002, 15.473], [5.601, 4.583, 15.458], [2.413, 3.87, 11.91], [6.7, 4.818, 6.552], [1.29, 4.928, 7.442], [4.946, 1.272, 14.196], [8.804, 9.609, 8.976], [7.043, 5.556, 22.775], [1.793, 8.31, 21.014], [1.651, 10.16, 13.62], [1.784, 5.582, 20.823], [10.523, 4.342, 19.251], [5.531, 2.117, 18.6], [1.976, 1.765, 17.859], [5.297, 8.312, 21.003], [5.295, 0.337, 20.818], [7.043, 0.306, 22.77], [1.258, 4.24, 16.953], [3.54, 5.558, 22.769], [10.545, 9.43, 21.312], [8.791, 1.593, 22.408], [3.237, 9.39, 12.684], [8.792, 6.842, 22.405], [10.546, 8.005, 16.249], [3.949, 0.286, 16.769], [1.786, 7.295, 16.896], [5.293, 1.595, 22.401], [5.291, 3.061, 21.012], [5.364, 0.161, 18.619], [10.541, 6.698, 14.611], [10.542, 7.995, 22.84], [0.116, 6.768, 11.286], [7.48, 8.368, 17.515], [7.04, 7.997, 22.827], [5.154, 5.676, 18.715], [5.292, 6.847, 22.396], [5.559, 8.856, 16.949], [7.04, 2.747, 22.836], [1.341, 3.968, 14.361], [1.788, 3.058, 21.012], [10.54, 5.553, 22.775], [8.799, 8.307, 21.014], [8.798, 5.376, 18.636], [10.538, 4.177, 21.305], [10.539, 2.745, 22.832], [9.108, 4.238, 14.396], [8.878, 3.96, 17.163], [7.114, 2.631, 17.595], [3.539, 4.178, 21.305], [9.655, 7.097, 17.93], [3.546, 7.997, 22.826], [3.335, 8.597, 17.307], [10.546, 0.305, 22.784], [10.39, 3.436, 15.68], [3.544, 4.317, 19.141], [3.54, 2.746, 22.832], [3.546, 9.43, 21.301], [8.798, 0.331, 20.827], [5.294, 5.582, 20.819], [7.076, 4.204, 19.081], [1.791, 1.594, 22.404], [3.547, 0.306, 22.769], [4.974, 5.223, 16.784], [7.03, 6.642, 18.4], [6.986, 9.512, 19.138], [5.724, 10.42, 15.315], [7.043, 4.178, 21.306], [8.789, 3.054, 21.012], [1.79, 6.844, 22.404], [10.395, 9.692, 14.763], [1.556, 9.782, 17.149], [8.79, 5.581, 20.823], [1.795, 3.522, 18.653], [3.883, 7.075, 18.507], [3.677, 9.611, 19.078], [1.788, 0.335, 20.823], [2.813, 8.973, 15.036], [7.049, 9.43, 21.301], [8.511, 6.106, 14.326], [3.146, 2.627, 13.931], [6.795, 0.701, 16.967], [10.203, 6.728, 9.086], [6.734, 8.648, 12.51], [1.445, 5.749, 12.999], [2.783, 5.53, 15.889], [1.479, 6.811, 19.048], [8.282, 7.497, 15.736], [6.403, 3.237, 15.896], [9.105, 9.637, 16.875], [8.001, 6.226, 12.356], [5.123, 7.407, 11.616], [5.192, 5.658, 12.862], [7.571, 2.361, 14.15]]}, "notes_on_the_results": {"known_limit": "Where our DFT code holds a lanthanide's 4f shell in the core, it uses pslibrary's PAW files with an added f projector. That projector was set by agreement with VASP, so a repeat in VASP isn't wholly independent. "}, "run_times": ["melt and quench of 2 cells with the learned potential PET-MAD, 64 runs (158 atoms): 2,491 to 6,196 s each on 4 vCPUs (AMD EPYC, Intel Xeon).", "r²SCAN relaxation in our DFT code, 127 runs (158 atoms): 100 to 1,220 s each on 16 vCPUs (AMD EPYC, Intel Xeon).", "HSE06 single point in our DFT code, 4 runs (158 atoms): 748 to 918 s each on 16 vCPUs (Intel Xeon)."]}